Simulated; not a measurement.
{"formula": "NbMoBr6Cl4", "space_group": "P1", "property": "magnetic ground state among collinear orders", "method": {"name": "r²SCAN+U+rVV10 (U = 2.7 eV on Mo)", "program": "dft", "known_error": "On oxides and halides with a U in our tests, it told rightly whether a magnet has a net moment or is an antiferromagnet in 158 of 184, missed measured ordered moments by 0.3 μB on average, and gave an order to 10 of 11 that really have none. Its competing phases and elements may have used any of our builds. Put on one zero, their energies agreed within 0.13 meV per atom in nine of ten, but about one magnetic run in fifty ended in another state."}, "notes": ["The moments are spins alone, and a site's is that within a sphere whose radius is about 0.4 of its atom's shortest bond. That holds only a third to three quarters of a 4d or 5d ion's spin.", "A label such as Cl2 counts that element's sites, in the structure's order."], "caution": "Some of these results are doubtful; see the notes after them.", "values": {"magnetic_order": "ferromagnetic", "kind_of_order_is_decided_in_this_method": false, "net_moment_μB_per_formula_unit": 1.0, "magnetisation_T": 0.034, "site_moments_μB": {"Mo": 0.78, "Cl2": -0.05, "Cl4": -0.05}, "list_of_orders": [{"order": "parallel spins", "energy_meV_per_magnetic_atom": 0}, {"order": "spins opposed in none of the Mo–Mo pairs at 6.14 Å, none at 6.78 Å and all at 9.56 Å", "energy_meV_per_magnetic_atom": 0.1}, {"order": "spins opposed in none of the Mo–Mo pairs at 6.14 Å, all at 6.78 Å and none at 9.56 Å", "energy_meV_per_magnetic_atom": 1.1}, {"order": "spins opposed in none of the Mo–Mo pairs at 6.14 Å, all at 6.78 Å and all at 9.56 Å", "energy_meV_per_magnetic_atom": 1.1}, {"order": "spins opposed in all of the Mo–Mo pairs at 6.14 Å, all at 6.78 Å and none at 9.56 Å", "energy_meV_per_magnetic_atom": 1.7}]}, "structure": {"cell": {"a": 6.138, "b": 6.776, "c": 9.561, "alpha": 107.1, "beta": 91.34, "gamma": 114.22}, "sites": [["Nb", "1a", 0, 0, 0], ["Mo", "1a", 0.2038, 0.4227, 0.431], ["Br", "1a", 0.0178, 0.4037, 0.6521], ["Br", "1a", 0.1996, 0.0367, 0.7871], ["Br", "1a", 0.3731, 0.4046, 0.176], ["Br", "1a", 0.5576, 0.7825, 0.5559], ["Br", "1a", 0.6422, 0.6433, 0.8881], ["Br", "1a", 0.8364, 0.0267, 0.2648], ["Cl", "1a", 0.2198, 0.8339, 0.0781], ["Cl", "1a", 0.3848, 0.1975, 0.4554], ["Cl", "1a", 0.8167, 0.2311, 0.9788], ["Cl", "1a", 0.9906, 0.5893, 0.3562]], "relaxed_in": "r²SCAN+U+rVV10 (U = 2.7 eV on Mo)", "starting_structure": "a calculated one from the Open Quantum Materials Database"}, "ground_state": {"method": "r²SCAN+U+rVV10", "program": "dft", "energy_above_hull_meV_per_atom": 77}, "notes_on_the_results": {"notes": ["By their coarse meshes of k-points, the list's energies can be several meV off.", "The magnetic order is undecided, since the lowest states are too close to rank with confidence. One of them has opposed spins and no net moment, and the values are for another.", "This is the lowest state found from nine collinear starts. The list's distances and energies, per Mo, are from rougher runs with fewer k-points, on the structure relaxed from parallel spins. With the full k-points, and relaxed only where that promised a gain, the best other state lies 0.1 meV per Mo higher. In the rougher runs, an opposed order at +1.7 meV per Mo has a gap in r²SCAN+U+rVV10 that is 0.19 eV wider than parallel spins'. The list leaves out further states, from +1.7 up.", "The electrons with a U may settle in several states, and this is the lowest that a search found in this cell.", "The gap in r²SCAN+U+rVV10 may be too narrow, but a U on Mo or W can also open a gap in a crystal that is really a metal."]}}